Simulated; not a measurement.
{"formula": "Sr3AlAs3", "space_group": "Cmce", "property": "effective masses", "method": {"name": "r²SCAN+rVV10 without spin–orbit coupling or phonons, as the bare bands' conductivity masses, averaged over each edge's carriers at 300 K", "program": "The DFT code and BoltzTraP2 26.3.1", "known_error": "In our tests against HSE06 with spin–orbit coupling, r²SCAN's mean masses were 8% off for the electrons of 12 semiconductors and 13% off for the holes of nine, which were mostly too light."}, "notes": ["A carrier's mass is the harmonic mean over directions.", "The distance to the next band is the least at one k-point, among the states within 0.1 eV of the edge.", "The remaining notes are on the crystal's structure and ground state.", "The gap in r²SCAN+rVV10 is typically 20 to 30% too narrow, by our tests."], "caution": "The crystal's structure or ground state is in some doubt; see the notes after the results.", "values": {"electron_mass_mₑ": 0.59, "electron_masses_by_direction_mₑ": {"along c": 0.47, "along b": 0.59, "along a": 0.78}, "electron_density_of_states_mass_mₑ": 0.57, "effective_density_of_conduction_states_at_300_K_per_cm3": 1.1e+19, "conduction_bottom_at": "Γ", "distance_to_the_next_conduction_band_eV": 0.37, "hole_mass_mₑ": 1.1, "hole_masses_by_direction_mₑ": {"along c": 0.58, "along b": 1.5, "along a": 2.6}, "hole_density_of_states_mass_mₑ": 1.3, "effective_density_of_valence_states_at_300_K_per_cm3": 3.7e+19, "valence_top_at": "Γ", "distance_to_the_next_valence_band_eV": 0.0}, "structure": {"cell": {"a": 19.129, "b": 6.564, "c": 12.688}, "sites": [["Sr", "8f", 0, 0.174, 0.1512], ["Sr", "16g", 0.1769, 0.1877, 0.8687], ["Al", "8d", 0.4153, 0, 0], ["As", "8f", 0, 0.2096, 0.3976], ["As", "16g", 0.1586, 0.2042, 0.6201]], "relaxed_in": "r²SCAN+rVV10", "starting_structure": "a measured one from the Crystallography Open Database"}, "ground_state": {"method": "r²SCAN+rVV10", "program": "dft", "energy_above_hull_meV_per_atom": 0, "magnetic_order": "none"}, "notes_on_the_results": {"notes": ["The remaining notes are on the crystal's structure and ground state.", "Learned potentials relaxed some other structures of this formula and put them higher, and DFT didn't calculate them, so one may still be lower."]}, "run_times": {"this_property": ["r²SCAN+rVV10 single point with band energies, 6 runs (28 atoms, 12 k-points): from 18 s (bands at 23 k-points) to 66 s (bands at 320 k-points) on 16 vCPUs (AMD EPYC), summing to 4.3 min.", "BoltzTraP2, band interpolation and Boltzmann transport (28 atoms, 10 bands, 318 irreducible k-points): 7 s on 4 vCPUs (Intel Xeon).", "Together these used 69 vCPU-minutes."]}}